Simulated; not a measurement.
{"material": "CuSe₂ on ZnO(000-1)", "family": "contacts to zinc oxide and gallium oxide", "design": {"semiconductor": "ZnO", "face": "(000-1)", "contact": "CuSe2"}, "name": "CuSe₂ on ZnO(000-1)", "semiconductor": "ZnO", "semiconductor_face": "(000-1)", "contact": "CuSe2", "contact_structure": "relaxed from COD 4105298", "contact_space_group": "Pnnm", "spin": "none, so any magnetic order is left out", "terminating_element": null, "segregated_element": null, "method": "Periodic cells of alternating semiconductor and contact, each with two interfaces and its own orientation of the contact, which takes the strain. The learned potential PET-MAD chose each cell's endings and arrangement. Our DFT code then relaxed all but the semiconductor's middle in r²SCAN (PAW, 480 eV). A barrier joins r²SCAN's Fermi level to the bulk's HSE06 band edges through the electrostatic potential in that middle, with spin–orbit coupling in the valence edge. It is the named face's, and the interface energy is the mean of that face's and the opposite one's. The interface energy is against the bulk semiconductor and the strained contact, whose strain energy is the learned potential's, at the chemical potentials given, which are in the middle of any range that is left free, and against the pure element for any added atoms. That with no reservoir has each cell at the potentials that favour it least, of those that the two crystals allow. A relaxation has settled once its forces are under 0.12 eV/Å and the next step promises under 0.03 eV, or once they are under 0.35 eV/Å and two steps have gained under 0.03 eV.", "check_against_measurements": {"summary": "This method failed its comparison with measurements on such contacts. Against published electron barriers of 28 contacts on ZnO and β-Ga₂O₃, it was 0.57 eV off (root mean square), and 0.28 eV too low on average. The difference between two contacts was 0.75 eV off, which is worse than the 0.25 eV of predicting none, as it makes barriers vary with the metal far more than measured ones do. Compounds and interface energies are unchecked. That comparison came before the search was made to favour stoichiometric faces, and a rerun of most of its cases was still worse than predicting none. The calculated gaps of ZnO and β-Ga₂O₃ are only 2.50 and 4.19 eV, against a measured 3.35 (as quoted in Allen's thesis, University of Canterbury, 2008) and 4.88 (as quoted by Mock et al., Physical Review B 96, 245205, 2017), so hole barriers are probably too low. So these values are this method's, and aren't known to be a real contact's.", "properties": {}}, "notes": ["with one cell, the barrier is that of the arrangement found, and another search could give a different one", "on this polar face the barrier is rough, as the potential's slope in the semiconductor's middle is followed in a straight line to the face", "every interface is clean and at 0 K; the search lets the outer 3 to 4 Å of each crystal mix, which for a reactive metal can take up most or all of the contact, as that may be only 11 Å thick", "the search is short and can miss the lowest arrangement, and the barriers have no image lowering or band bending", "the k-mesh is shifted to leave out the zone's centre, so states at a band's very edge aren't sampled; a negative barrier means that the Fermi level lies in the band, and its size is rough", "VASP supplied the band edges' small steps from the k-mesh to the true extrema, and the spin–orbit shift", "in choosing the cells, any more or less O than a stoichiometric face has was priced at whichever end of the semiconductor's range of chemical potentials favours it least", "the search could add or remove outer atoms, so the element that meets the contact needn't be the one that usually ends this face"], "caution": "Some of these results are doubtful; see the notes after them.", "electron_barrier_eV": 1.63, "hole_barrier_eV": 0.86, "hse06_band_gap_eV": 2.5, "interface_energy_J_per_m2": 1.0, "interface_energy_with_no_reservoir_J_per_m2": 1.08, "values_are": "means over the cells", "cells_without_a_result": 0, "barrier_standard_error_eV": 0.27, "barrier_standard_error_is": "from the 0.27 eV by which such a contact's cells usually scatter", "chemical_potentials_against_the_elements_eV": {"Zn": -1.64, "O": -1.64, "Cu": -0.2, "Se": -0.1}, "cells": [{"contact_face": "(100)", "contact_strains_percent": [4.6, -0.8], "area_angstrom2": 72.7, "formula": "Cu18O72Se29Zn72", "electron_barrier_eV": 1.63, "hole_barrier_eV": 0.86, "interface_energy_J_per_m2": 1.0, "rough_electron_barrier_at_the_opposite_face_eV": -0.39, "k_mesh": [4, 2, 1], "largest_force_eV_per_angstrom": 0.04, "relaxation_settled": true, "thickest_mixed_layer_angstrom": 0.0, "contact_atoms": 47, "contact_atoms_over_3.6_angstrom_from_the_semiconductors": 31, "structure_from_the_learned_potential": {"lattice_angstrom": [[6.478, 0.0, 0.0], [0.0, 11.219, 0.0], [0.585, 1.612, 36.443]], "species": ["Cu", "Cu", "Cu", "Cu", "Cu", "Cu", "Se", "Se", "Se", "Se", "Se", "Zn", "Zn", "Zn", "Zn", "Zn", "Zn", "Zn", "O", "Zn", "O", "O", "O", "O", "O", "O", "O", "Zn", "Zn", "Zn", "Zn", "Zn", "Zn", "Zn", "Zn", "O", "O", "O", "O", "O", "O", "O", "O", "Zn", "Zn", "Zn", "Zn", "Zn", "Zn", "Zn", "Zn", "O", "O", "O", "O", "O", "O", "O", "O", "Zn", "Zn", "Zn", "Zn", "Zn", "Zn", "Zn", "Zn", "O", "O", "O", "O", "O", "O", "O", "O", "Zn", "Zn", "Zn", "Zn", "Zn", "Zn", "Zn", "Zn", "O", "O", "O", "O", "O", "O", "O", "O", "Zn", "Zn", "Zn", "Zn", "Zn", "Zn", "Zn", "Zn", "O", "O", "O", "O", "O", "O", "O", "O", "Zn", "Zn", "Zn", "Zn", "Zn", "Zn", "Zn", "Zn", "O", "O", "O", "O", "O", "O", "O", "O", "Zn", "Zn", "Zn", "Zn", "Zn", "Zn", "Zn", "Zn", "O", "O", "O", "O", "O", "O", "O", "O", "Zn", "Zn", "Zn", "Zn", "O", "O", "Zn", "Zn", "Zn", "Zn", "O", "O", "O", "O", "O", "O", "Cu", "Cu", "Cu", "Se", "Se", "Se", "Se", "Se", "Se", "Cu", "Cu", "Cu", "Se", "Se", "Se", "Se", "Se", "Se", "Cu", "Cu", "Cu", "Se", "Se", "Se", "Se", "Se", "Se", "Cu", "Cu", "Cu", "Se", "Se", "Se", "Se", "Se", "Se"], "cartesian_positions_angstrom": [[4.12, 3.095, -14.6], [4.185, 10.402, -14.626], [4.247, 6.806, -14.561], [1.034, 1.078, -14.253], [0.87, 4.827, -13.958], [1.106, 8.528, -13.254], [2.119, 2.89, -13.174], [5.23, 8.621, -13.196], [2.384, 6.552, -13.036], [2.294, 10.618, -13.082], [5.205, 4.415, -12.724], [3.2, 11.194, -10.858], [4.918, 2.9, -10.809], [3.239, 5.64, -10.849], [4.854, 8.415, -10.806], [1.709, 2.838, -10.725], [6.419, 5.541, -10.669], [1.626, 8.364, -10.693], [4.82, 0.979, -10.268], [6.488, 0.024, -10.46], [3.29, 3.807, -10.086], [4.838, 6.576, -10.117], [1.642, 0.964, -10.105], [6.494, 9.357, -10.121], [3.24, 9.335, -10.131], [0.102, 3.686, -10.014], [1.545, 6.509, -10.079], [3.257, 3.774, -8.113], [4.827, 0.968, -8.179], [4.842, 6.552, -8.126], [3.244, 9.345, -8.138], [1.648, 0.963, -8.094], [0.028, 3.732, -8.053], [6.478, 9.33, -8.098], [1.602, 6.53, -8.099], [6.462, 0.022, -7.59], [6.453, 5.614, -7.494], [1.626, 8.418, -7.52], [4.862, 2.799, -7.516], [3.256, -0.001, -7.54], [1.661, 2.812, -7.477], [4.857, 8.422, -7.514], [3.232, 5.632, -7.491], [-0.008, 5.615, -5.51], [1.62, 8.418, -5.523], [-0.006, 0.007, -5.562], [1.632, 2.806, -5.495], [3.237, 5.617, -5.509], [4.857, 8.419, -5.521], [3.244, -0.001, -5.535], [4.859, 2.801, -5.523], [4.856, 6.555, -4.908], [6.478, 9.365, -4.928], [4.862, 0.931, -4.923], [6.479, 3.74, -4.915], [1.614, 6.552, -4.912], [3.238, 9.355, -4.917], [1.617, 0.924, -4.927], [3.251, 3.746, -4.908], [4.858, 6.545, -2.929], [6.478, 9.35, -2.929], [4.858, 0.935, -2.929], [6.478, 3.74, -2.929], [1.619, 6.545, -2.929], [3.239, 9.35, -2.929], [1.619, 0.935, -2.929], [3.239, 3.74, -2.929], [0.0, 5.61, -2.296], [1.619, 8.415, -2.296], [0.0, 0.0, -2.296], [1.619, 2.805, -2.296], [3.239, 5.61, -2.296], [4.858, 8.415, -2.296], [3.239, 0.0, -2.296], [4.858, 2.805, -2.296], [0.0, 5.61, -0.316], [1.619, 8.415, -0.316], [0.0, 0.0, -0.316], [1.619, 2.805, -0.316], [3.239, 5.61, -0.316], [4.858, 8.415, -0.316], [3.239, 0.0, -0.316], [4.858, 2.805, -0.316], [4.858, 6.545, 0.316], [6.478, 9.35, 0.316], [4.858, 0.935, 0.316], [6.478, 3.74, 0.316], [1.619, 6.545, 0.316], [3.239, 9.35, 0.316], [1.619, 0.935, 0.316], [3.239, 3.74, 0.316], [4.858, 6.545, 2.296], [6.478, 9.35, 2.296], [4.858, 0.935, 2.296], [6.478, 3.74, 2.296], [1.619, 6.545, 2.296], [3.239, 9.35, 2.296], [1.619, 0.935, 2.296], [3.239, 3.74, 2.296], [0.0, 5.61, 2.929], [1.619, 8.415, 2.929], [0.0, 0.0, 2.929], [1.619, 2.805, 2.929], [3.239, 5.61, 2.929], [4.858, 8.415, 2.929], [3.239, 0.0, 2.929], [4.858, 2.805, 2.929], [0.004, 5.595, 4.922], [1.612, 8.407, 4.924], [-0.005, -0.002, 4.914], [1.614, 2.799, 4.912], [3.23, 5.61, 4.926], [4.864, 8.414, 4.918], [3.232, -0.004, 4.913], [4.862, 2.8, 4.92], [4.862, 6.542, 5.497], [6.477, 9.36, 5.533], [4.851, 0.926, 5.532], [6.48, 3.724, 5.543], [1.612, 6.542, 5.527], [3.238, 9.351, 5.512], [1.615, 0.932, 5.538], [3.235, 3.727, 5.508], [3.236, 3.718, 7.494], [3.238, 9.322, 7.499], [4.84, 0.919, 7.518], [4.882, 6.533, 7.491], [0.007, 9.373, 7.534], [6.488, 3.724, 7.548], [1.59, 6.541, 7.546], [1.607, 0.937, 7.518], [6.465, 5.584, 8.109], [3.246, 5.593, 8.025], [1.618, 8.428, 8.091], [4.865, 8.413, 8.082], [1.641, 2.781, 8.18], [6.472, 0.033, 8.171], [3.214, 11.202, 8.145], [4.848, 2.783, 8.1], [3.249, 5.679, 10.0], [4.956, 8.355, 10.078], [3.249, 11.103, 10.095], [4.878, 2.81, 10.088], [1.607, 0.932, 10.88], [1.62, 6.519, 10.504], [1.567, 8.388, 10.118], [1.625, 2.922, 10.171], [-0.01, 5.568, 10.19], [6.382, -0.018, 10.163], [-0.02, 3.694, 10.675], [6.48, 9.38, 10.629], [4.851, 6.519, 10.66], [3.264, 9.276, 10.701], [3.283, 3.771, 10.716], [4.776, 0.943, 10.693], [3.586, 8.478, 12.449], [3.606, 4.626, 12.433], [4.217, 0.961, 12.6], [1.854, 0.95, 12.769], [1.344, 4.882, 13.087], [1.319, 8.263, 13.116], [4.602, 6.553, 13.356], [5.028, 10.177, 13.542], [5.059, 2.957, 13.54], [1.091, 2.877, 14.378], [1.077, 10.274, 14.383], [1.206, 6.562, 14.771], [3.678, 10.258, 15.468], [3.688, 2.838, 15.454], [3.67, 6.561, 15.551], [0.485, 0.959, 15.812], [0.433, 4.685, 16.048], [0.46, 8.449, 16.066], [4.308, 0.927, 16.92], [4.331, 4.685, 16.987], [4.396, 8.433, 16.987], [1.818, 0.947, 17.774], [1.789, 4.66, 17.981], [1.845, 8.418, 17.959], [5.102, 10.309, 18.445], [4.977, 2.79, 18.43], [5.07, 6.537, 18.492], [1.244, 10.289, 19.48], [0.868, 2.76, 19.174], [0.99, 6.513, 19.351], [3.675, 10.307, 20.283], [3.887, 2.767, 20.536], [3.799, 6.636, 20.467], [0.494, 1.058, 20.851], [0.481, 4.495, 20.978], [0.564, 8.214, 20.984]]}, "structure_relaxed_in_r2scan": {"lattice_angstrom": [[6.478, 0.0, 0.0], [0.0, 11.219, 0.0], [0.553, 1.667, 36.431]], "species": ["Cu", "Cu", "Cu", "Cu", "Cu", "Cu", "Se", "Se", "Se", "Se", "Se", "Zn", "Zn", "Zn", "Zn", "Zn", "Zn", "Zn", "O", "Zn", "O", "O", "O", "O", "O", "O", "O", "Zn", "Zn", "Zn", "Zn", "Zn", "Zn", "Zn", "Zn", "O", "O", "O", "O", "O", "O", "O", "O", "Zn", "Zn", "Zn", "Zn", "Zn", "Zn", "Zn", "Zn", "O", "O", "O", "O", "O", "O", "O", "O", "Zn", "Zn", "Zn", "Zn", "Zn", "Zn", "Zn", "Zn", "O", "O", "O", "O", "O", "O", "O", "O", "Zn", "Zn", "Zn", "Zn", "Zn", "Zn", "Zn", "Zn", "O", "O", "O", "O", "O", "O", "O", "O", "Zn", "Zn", "Zn", "Zn", "Zn", "Zn", "Zn", "Zn", "O", "O", "O", "O", "O", "O", "O", "O", "Zn", "Zn", "Zn", "Zn", "Zn", "Zn", "Zn", "Zn", "O", "O", "O", "O", "O", "O", "O", "O", "Zn", "Zn", "Zn", "Zn", "Zn", "Zn", "Zn", "Zn", "O", "O", "O", "O", "O", "O", "O", "O", "Zn", "Zn", "Zn", "Zn", "O", "O", "Zn", "Zn", "Zn", "Zn", "O", "O", "O", "O", "O", "O", "Cu", "Cu", "Cu", "Se", "Se", "Se", "Se", "Se", "Se", "Cu", "Cu", "Cu", "Se", "Se", "Se", "Se", "Se", "Se", "Cu", "Cu", "Cu", "Se", "Se", "Se", "Se", "Se", "Se", "Cu", "Cu", "Cu", "Se", "Se", "Se", "Se", "Se", "Se"], "cartesian_positions_angstrom": [[4.161, 3.058, -14.611], [4.232, 10.397, -14.619], [4.259, 6.8, -14.569], [1.062, 1.056, -14.239], [0.869, 4.836, -13.979], [1.112, 8.538, -13.223], [2.116, 2.894, -13.195], [5.226, 8.607, -13.2], [2.37, 6.543, -13.064], [2.317, 10.612, -13.083], [5.227, 4.425, -12.748], [3.19, 11.194, -10.85], [4.921, 2.908, -10.817], [3.22, 5.646, -10.862], [4.848, 8.414, -10.81], [1.701, 2.838, -10.754], [6.409, 5.536, -10.698], [1.622, 8.365, -10.703], [4.818, 0.977, -10.274], [6.49, 0.023, -10.45], [3.286, 3.806, -10.097], [4.824, 6.573, -10.118], [1.64, 0.967, -10.094], [6.489, 9.356, -10.112], [3.236, 9.333, -10.122], [0.102, 3.683, -10.01], [1.527, 6.511, -10.081], [3.253, 3.777, -8.13], [4.822, 0.972, -8.19], [4.837, 6.549, -8.137], [3.242, 9.342, -8.138], [1.646, 0.969, -8.094], [0.029, 3.732, -8.059], [6.476, 9.327, -8.1], [1.595, 6.527, -8.108], [6.457, 0.024, -7.589], [6.446, 5.614, -7.488], [1.623, 8.416, -7.512], [4.858, 2.8, -7.515], [3.255, -0.001, -7.535], [1.663, 2.814, -7.468], [4.855, 8.419, -7.506], [3.227, 5.631, -7.49], [-0.01, 5.616, -5.509], [1.62, 8.419, -5.521], [-0.007, 0.01, -5.564], [1.633, 2.809, -5.492], [3.236, 5.618, -5.512], [4.857, 8.419, -5.519], [3.245, 0.001, -5.535], [4.858, 2.803, -5.526], [4.853, 6.555, -4.907], [6.477, 9.366, -4.929], [4.861, 0.933, -4.923], [6.478, 3.739, -4.915], [1.613, 6.552, -4.912], [3.238, 9.356, -4.918], [1.616, 0.924, -4.928], [3.252, 3.748, -4.907], [4.858, 6.545, -2.929], [6.478, 9.35, -2.929], [4.858, 0.935, -2.929], [6.478, 3.74, -2.929], [1.619, 6.545, -2.929], [3.239, 9.35, -2.929], [1.619, 0.935, -2.929], [3.239, 3.74, -2.929], [0.0, 5.61, -2.296], [1.619, 8.415, -2.296], [0.0, 0.0, -2.296], [1.619, 2.805, -2.296], [3.239, 5.61, -2.296], [4.858, 8.415, -2.296], [3.239, 0.0, -2.296], [4.858, 2.805, -2.296], [0.0, 5.61, -0.316], [1.619, 8.415, -0.316], [0.0, 0.0, -0.316], [1.619, 2.805, -0.316], [3.239, 5.61, -0.316], [4.858, 8.415, -0.316], [3.239, 0.0, -0.316], [4.858, 2.805, -0.316], [4.858, 6.545, 0.316], [6.478, 9.35, 0.316], [4.858, 0.935, 0.316], [6.478, 3.74, 0.316], [1.619, 6.545, 0.316], [3.239, 9.35, 0.316], [1.619, 0.935, 0.316], [3.239, 3.74, 0.316], [4.858, 6.545, 2.296], [6.478, 9.35, 2.296], [4.858, 0.935, 2.296], [6.478, 3.74, 2.296], [1.619, 6.545, 2.296], [3.239, 9.35, 2.296], [1.619, 0.935, 2.296], [3.239, 3.74, 2.296], [0.0, 5.61, 2.929], [1.619, 8.415, 2.929], [0.0, 0.0, 2.929], [1.619, 2.805, 2.929], [3.239, 5.61, 2.929], [4.858, 8.415, 2.929], [3.239, 0.0, 2.929], [4.858, 2.805, 2.929], [0.001, 5.596, 4.92], [1.61, 8.41, 4.922], [-0.006, -0.001, 4.914], [1.612, 2.802, 4.911], [3.23, 5.612, 4.923], [4.863, 8.415, 4.918], [3.232, -0.003, 4.912], [4.861, 2.801, 4.921], [4.859, 6.542, 5.502], [6.475, 9.36, 5.536], [4.85, 0.926, 5.534], [6.479, 3.726, 5.545], [1.609, 6.543, 5.525], [3.236, 9.35, 5.515], [1.615, 0.932, 5.535], [3.233, 3.73, 5.509], [3.227, 3.721, 7.491], [3.232, 9.32, 7.498], [4.839, 0.918, 7.518], [4.876, 6.532, 7.492], [0.001, 9.372, 7.533], [6.483, 3.726, 7.548], [1.58, 6.539, 7.532], [1.604, 0.937, 7.512], [6.458, 5.587, 8.13], [3.236, 5.597, 8.041], [1.613, 8.421, 8.1], [4.858, 8.409, 8.096], [1.635, 2.78, 8.182], [6.471, 0.03, 8.173], [3.209, 11.199, 8.149], [4.84, 2.786, 8.099], [3.218, 5.688, 10.004], [4.943, 8.358, 10.084], [3.241, 11.112, 10.095], [4.864, 2.812, 10.079], [1.607, 0.924, 10.92], [1.601, 6.52, 10.569], [1.55, 8.383, 10.114], [1.607, 2.911, 10.168], [-0.027, 5.567, 10.199], [6.392, -0.02, 10.164], [-0.034, 3.686, 10.687], [6.467, 9.379, 10.649], [4.828, 6.519, 10.705], [3.246, 9.279, 10.704], [3.265, 3.767, 10.719], [4.779, 0.938, 10.685], [3.551, 8.476, 12.433], [3.6, 4.62, 12.415], [4.265, 0.955, 12.582], [1.85, 0.958, 12.8], [1.357, 4.875, 13.098], [1.294, 8.28, 13.126], [4.57, 6.554, 13.36], [5.022, 10.135, 13.509], [5.06, 2.978, 13.515], [1.121, 2.887, 14.392], [1.155, 10.283, 14.4], [1.191, 6.564, 14.759], [3.687, 10.253, 15.442], [3.709, 2.833, 15.44], [3.68, 6.551, 15.57], [0.515, 0.968, 15.791], [0.44, 4.677, 16.034], [0.485, 8.471, 16.026], [4.321, 0.921, 16.906], [4.336, 4.672, 16.977], [4.362, 8.44, 16.983], [1.809, 0.951, 17.799], [1.806, 4.654, 17.973], [1.866, 8.434, 17.936], [5.113, 10.316, 18.403], [4.981, 2.791, 18.394], [5.085, 6.548, 18.459], [1.296, 10.278, 19.511], [0.88, 2.768, 19.175], [1.059, 6.498, 19.371], [3.722, 10.323, 20.269], [3.916, 2.78, 20.529], [3.835, 6.674, 20.458], [0.514, 1.074, 20.848], [0.485, 4.453, 20.953], [0.522, 8.253, 20.924]]}}], "notes_on_the_results": {"notes": ["at hole barriers under 0.90 eV the Fermi level is inside r²SCAN's own valence band, whose holes may hold the barrier up", "the search could add or remove atoms at the chemical potentials given, as if from a reservoir, and the interface energy includes what that gained; had the two crystals been their only source, with pure elements left over, the same cells would give 1.08 J/m², or less if those elements reacted in turn"]}, "run_times": ["structure search with the learned potential PET-MAD (191 atoms): 571 s on 16 vCPUs (Intel Xeon).", "r²SCAN relaxation in our DFT code (191 atoms): 222 s on 16 vCPUs (Intel Xeon).", "r²SCAN single point in our DFT code (191 atoms): 589 s on 16 vCPUs (AMD EPYC)."]}